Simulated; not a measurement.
{"formula": "Sc3AlN", "space_group": "Pm-3m", "property": "vacancy", "of": {"defect": "Sc vacancy", "charge": 0}, "method": {"name": "r²SCAN supercell, relaxed in a fixed cell", "program": "dft", "known_error": "In 25 pure metals the vacancy's energy was 0.3 eV from the measured one on average and up to 1.1 eV off; no alloy or metallic compound was checked, and of magnetic compounds only two oxides, whose O vacancies were 0.3 and 0.9 eV too high."}, "notes": ["It is in a supercell of 50 atoms that repeats every 9.8 Å.", "In the compound the chemical potential of Sc is at most its element's, and wherever it is lower, the vacancy costs less by as much."], "structure": {"cell": {"a": 4.404}, "sites": [["Sc", "3c", 0, 0.5, 0.5], ["Al", "1a", 0, 0, 0], ["N", "1b", 0.5, 0.5, 0.5]], "relaxed_in": "r²SCAN", "starting_structure": "a calculated one, made by putting other elements into a structure from the Materials Project or the Crystallography Open Database and relaxing it with the learned potential PET-OMat"}, "values": {"formation_energy_with_its_atom_put_in_its_element_eV": 2.44, "the_same_with_no_atom_moved_eV": 2.98, "element_as": "hcp Sc (space group P6_3/mmc, ferromagnetic in r²SCAN, unlike the real metal; the moments lower that metal by about 40 meV per Sc atom)", "change_of_net_moment_muB": 0.0}, "ground_state": {"method": "r²SCAN", "program": "dft", "energy_above_hull_meV_per_atom": 0, "magnetic_order": "none"}, "notes_on_the_results": {"notes": ["Relaxing moves the nearest atoms: 2 N by 0.10 Å outwards.", "A learned potential (PET-OMat) gave DFT its first guess, and found no other low minimum by pushing the atoms around this vacancy."]}, "run_times": {"this_property": ["The learned potential PET-OMat, relaxations of a supercell with a vacancy (49 atoms, 1 defect position): 19 s on 16 vCPUs (Intel Xeon).", "r²SCAN relaxation in a fixed cell, 2 runs (3×3×3 k-mesh, 4 steps): 32 s (49 atoms) and 35 s (50 atoms) on 16 vCPUs (AMD EPYC).", "r²SCAN single point, 3 runs (49 atoms): from 40 s (3×3×3 k-mesh, spin-polarised) to 94 s (180 k-points) on 16 vCPUs (AMD EPYC), summing to 3.0 min.", "r²SCAN single point, 2 runs (5 atoms): 11 s (270 k-points) and 23 s (1,800 k-points) on 4 vCPUs.", "r²SCAN single point (49 atoms, 3×3×3 k-mesh): 19 s on 16 vCPUs (AMD EPYC).", "Together these used 77 vCPU-minutes.", "Its runs, timed or not, include those on the perfect crystal, but not any shared ones behind its element's energy."]}}